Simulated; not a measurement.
{"formula": "Ba4Ga2Al3", "space_group": "C2/m", "property": "magnetic ground state among collinear orders", "method": {"name": "r²SCAN", "program": "dft", "known_error": "On metals with no moment on V to Ni or in an f shell in our tests, it told rightly whether a magnet has a net moment or is an antiferromagnet in 4 of 7, gave moments to 7 of 18 that have no magnetic order, and made weak magnets' moments several times too large. Its competing phases and elements may have used any of our builds. Put on one zero, their energies agreed within 0.13 meV per atom in nine of ten, but about one magnetic run in fifty ended in another state."}, "notes": ["The moments are spins alone, and a site's is that within a sphere whose radius is about 0.4 of its atom's shortest bond.", "A label such as Ba1 counts that element's sites, in the structure's order.", "The polarisation is averaged over about 0.1 eV."], "caution": "Some of these results are doubtful; see the notes after them.", "structure": {"cell": {"a": 17.63, "b": 4.321, "c": 8.012, "beta": 106.13}, "sites": [["Ba", "4i", 0.2434, 0, 0.2068], ["Ba", "4i", 0.4254, 0, 0.6168], ["Ga", "4i", 0.402, 0, 0.0273], ["Al", "2a", 0, 0, 0], ["Al", "4i", 0.0898, 0, 0.7734]], "relaxed_in": "r²SCAN", "starting_structure": "a calculated one from the Alexandria database"}, "values": {"magnetic_order": "ferromagnetic", "kind_of_order_is_decided_in_this_method": false, "net_moment_μB_per_formula_unit": 1.04, "magnetisation_T": 0.041, "site_moments_μB": {"Ba1": 0.07, "Ba2": 0.04}, "spin_polarisation_at_fermi_level_percent": 10, "list_of_orders": [{"order": "parallel spins", "energy_meV_per_magnetic_atom": 0}, {"order": "no moments", "energy_meV_per_magnetic_atom": 12.8}]}, "ground_state": {"method": "r²SCAN", "program": "dft", "energy_above_hull_meV_per_atom": 93}, "notes_on_the_results": {"notes": ["By their coarse meshes of k-points, the list's energies can be several meV off.", "The crystal lies 93 meV per atom above another structure of this formula, one from our own calculations in space group P6_3/mmc.", "The magnetic order is undecided, since a rougher run with opposed spins, which are slight within the atomic spheres, ended near or below parallel spins and wasn't followed up. The values are for the lowest of the other states. DFT often gives a metal weak moments that the real one lacks, so this one's may not be real.", "No state is clearly lower than this one, of those found from seven collinear starts. The list's distances and energies, per Ba, are from rougher runs with fewer k-points, on the structure relaxed from parallel spins. With the two compared states relaxed and with the full k-points, the best other state lies 10.8 meV per Ba higher. Most of the moment lies outside the spheres of the atoms that count as magnetic, so these energies aren't couplings between those atoms' spins. One rougher run, whose opposed spins are slight within the atomic spheres, ended 1.7 meV per Ba below parallel spins, and isn't counted among the other states. So parallel spins may lead by less or not at all."]}}